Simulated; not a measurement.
{"formula": "YSc5Mg4", "space_group": "P4/mmm", "property": "a calculation that gave no result", "of": {"calculation": "magnetocrystalline anisotropy", "settings": {"functional": "r2SCAN", "self-consistent": false}}, "method": {"name": "magnetocrystalline anisotropy, for the crystal as relaxed in r²SCAN", "program": "dft"}, "caution": "The crystal's structure or ground state is in some doubt; see the notes after the results.", "structure": {"cell": {"a": 3.57, "c": 19.235}, "sites": [["Y", "1a", 0, 0, 0], ["Sc", "1d", 0.5, 0.5, 0.5], ["Sc", "2h", 0.5, 0.5, 0.1209], ["Sc", "2h", 0.5, 0.5, 0.3105], ["Mg", "2g", 0, 0, 0.2162], ["Mg", "2g", 0, 0, 0.4052]], "relaxed_in": "r²SCAN", "starting_structure": "a calculated one from the Alexandria database"}, "ground_state": {"method": "r²SCAN", "program": "dft", "energy_above_hull_meV_per_atom": 34, "magnetic_order": "ferrimagnetic", "kind_of_order_is_decided_in_this_method": false}, "notes_on_the_results": {"notes": ["The anisotropy is not settled, since the spins' response to spin–orbit coupling could not be solved.", "The remaining notes are on the crystal's structure and ground state.", "DFT often gives a metal weak moments that the real one lacks, so this one's may not be real.", "In its magnetic order, a distortion strains the crystal by up to 0.6%, which is averaged out in the structure that is given."]}, "run_times": {"this_calculation": ["r²SCAN single point with force-theorem magnetic anisotropy, stopped by an error (20 atoms, 90 k-points, spin-polarised): 2.3 min on 16 vCPUs (AMD EPYC)."]}}